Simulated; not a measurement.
{"series": "Loss of OEt from MO2(OEt)2 as a radical, in the gas", "what_changes": "the central atom, M", "about": "These values are gathered from the members' own records, and the series may have further members that aren't given here. A pair of members is compared in the methods that have both. The methods disagree on it if two put it in opposite orders, each by more than any stated margin, and it's otherwise too close to tell if one is within that margin. Signs are counted likewise. A percentage is null where the mean size is within the margin. Agreement between methods doesn't show that they're right.", "quantities": [{"quantity": "the reaction's enthalpy at 298 K, in kJ/mol", "methods_and_checks": ["Single points, in Gaussian bases, on PBE0-D3(BJ) structures, with shared vibrational and spin–orbit terms. CCSD(T) is in a triple-zeta basis, with MP2's correction to quadruple zeta. A member may never have been made. The check that follows covers only the members that are marked as within it. On 30 measured transition metals' bond enthalpies (nearly all to F, Cl or methyl, and none of them to Zr or Hf), ωB97M-V is off by a mean of 18 kJ/mol (4.8%), and passes the marks that were set beforehand."], "members": [{"member": "CrO2(OEt)2", "note": "ωB97M-V's reaction energy is 44 kJ/mol below CCSD(T)'s 332 (both electronic), so the main value is unsure.", "ωB97M-V": 270.7, "PBE0-D3(BJ)": 277.8, "r²SCAN-D4": 324.6, "ωB97M(2)": 349.8, "CCSD(T)": 315.2}, {"member": "MoO2(OEt)2", "ωB97M-V": 392.2, "PBE0-D3(BJ)": 390.5, "r²SCAN-D4": 400.7, "ωB97M(2)": 407.7, "CCSD(T)": 407.7}, {"member": "WO2(OEt)2", "ωB97M-V": 434.7, "PBE0-D3(BJ)": 429.9, "r²SCAN-D4": 433.9, "ωB97M(2)": 447.6, "CCSD(T)": 449.7}], "agreement": {"margin": 4.0, "all methods": {"on_each_member's_sign": {"agree": 3, "disagree": 0}, "on_each_pair's_order": {"agree": 3, "disagree": 0}}, "PBE0-D3(BJ) against ωB97M-V": {"on_each_member's_sign": {"agree": 3, "disagree": 0}, "on_each_pair's_order": {"agree": 3, "disagree": 0}, "mean_difference": 0.2, "mean_absolute_difference_as_percent_of_the_mean_size": 1.2, "mean_absolute_difference_in_changes_between_members_as_percent_of_their_mean_size": 7.3}, "r²SCAN-D4 against ωB97M-V": {"on_each_member's_sign": {"agree": 3, "disagree": 0}, "on_each_pair's_order": {"agree": 3, "disagree": 0}, "mean_difference": 20.5, "mean_absolute_difference_as_percent_of_the_mean_size": 5.8, "mean_absolute_difference_in_changes_between_members_as_percent_of_their_mean_size": 33.4}, "ωB97M(2) against ωB97M-V": {"on_each_member's_sign": {"agree": 3, "disagree": 0}, "on_each_pair's_order": {"agree": 3, "disagree": 0}, "mean_difference": 35.8, "mean_absolute_difference_as_percent_of_the_mean_size": 9.8, "mean_absolute_difference_in_changes_between_members_as_percent_of_their_mean_size": 40.4}, "CCSD(T) against ωB97M-V": {"on_each_member's_sign": {"agree": 3, "disagree": 0}, "on_each_pair's_order": {"agree": 3, "disagree": 0}, "mean_difference": 25.0, "mean_absolute_difference_as_percent_of_the_mean_size": 6.8, "mean_absolute_difference_in_changes_between_members_as_percent_of_their_mean_size": 18.0}}}, {"quantity": "the length of the bond that breaks, in Å", "methods_and_checks": ["Relaxed in PBE0-D3(BJ), in the DFT code. On 33 measured gas-phase bond lengths, PBE0-D3(BJ) is off by a mean of 0.009 Å (0.5%), and passes the marks that were set beforehand."], "members": [{"member": "CrO2(OEt)2", "PBE0-D3(BJ)": 1.728}, {"member": "MoO2(OEt)2", "PBE0-D3(BJ)": 1.857}, {"member": "WO2(OEt)2", "PBE0-D3(BJ)": 1.856}]}]}